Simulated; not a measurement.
{"formula": "SrLu2O4", "space_group": "Pnma", "property": "point defect", "of": {"defect": "Cl on O's site", "site": ["O", "4c", 0.4816, 0.25, 0.2832]}, "method": {"name": "HSE06 supercell at one k-point, with the atoms held where r²SCAN left them after a search in PBEsol, and corrected for its size", "program": "VASP 6.6.1, with our DFT code for the band gap and the permittivities, and pydefect 0.10.1 for the correction"}, "notes": ["Only the nearest neighbours are listed, so longer bonds may be left out.", "The remaining notes are on the crystal's structure and ground state.", "The gap in r²SCAN is typically 20 to 30% too narrow, by our tests."], "caution": "Some of these results are doubtful; see the notes after them.", "structure": {"cell": {"a": 9.965, "b": 3.331, "c": 11.73}, "sites": [["Sr", "4c", 0.2462, 0.25, 0.1508], ["Lu", "4c", 0.0739, 0.25, 0.3883], ["Lu", "4c", 0.0786, 0.25, 0.8912], ["O", "4c", 0.0757, 0.25, 0.5762], ["O", "4c", 0.2902, 0.25, 0.8306], ["O", "4c", 0.3776, 0.25, 0.521], ["O", "4c", 0.4816, 0.25, 0.2832]], "relaxed_in": "r²SCAN", "starting_structure": "a calculated one from the Open Quantum Materials Database"}, "values": {"host_band_gap_eV": 5.3, "stable_charges": [1, 0], "further_charges_may_be_stable": true, "transition_levels": [{"charges": "+1/0", "above_valence_band_eV": 5.27, "below_conduction_band_eV": 0.03, "kind": "shallow donor"}]}, "ground_state": {"method": "r²SCAN", "program": "our DFT code", "energy_above_hull_meV_per_atom": 0, "magnetic_order": "none"}, "notes_on_the_results": {"notes": ["Charges from +1 to −1 were calculated, in a supercell of 84 atoms whose images lie 10.0 Å apart. There, at one mean-value k-point, away from Γ, VASP relaxed twelve defect structures with PBEsol, and then, with r²SCAN, the best at each charge that the defect held. A relaxation stops, often at its first step in the second functional, once it is predicted to gain under 4 meV more in the first or 8 meV in the second, and that gain is counted. One that runs out of steps may have up to 50 meV left. The size correction (after Kumagai and Oba) uses a static permittivity of 15.9 to 17.7 by axis. Of three sites it is on the one that is lowest at a charge of +1, by 0.14 and 0.16 eV in PBEsol. Its other charges were started only there, and on another site its levels may differ. Of the four sites that O has, only three were calculated.", "VASP then ran HSE06 on two of the defect's structures and on the perfect cell, with the atoms held. Those are the states that were stable in r²SCAN or might become so, and the hybrid hasn't tested any other charge. The valence-band top is the perfect cell's highest level, moved by r²SCAN's step from its k-point to the true top, and the gap of 5.3 eV is HSE06's by our DFT code.", "As the Fermi level rises through the gap, the defect's charge goes from +1 to 0. (+1/0) is shallow: no deeper state of its electron was found, and a hydrogen-like model with a calculated band mass of 0.69 free-electron masses binds it by roughly 0.032 eV. No negative state was found to be stable in the gap (but no starting structure put a second electron into the first one's distortion).", "Counting from the valence-band top, the study from r²SCAN's energies, in the same gap, has (+1/0) at 5.03 eV. That study's energy at a charge of 0 isn't plain r²SCAN's, whose self-interaction tends to spread a carrier. The trapped electron's energy is taken from its orbital, as calculated in the same structure without that carrier. Not all of that study's levels are settled.", "At a charge of +1, it has 3 Lu at 2.51 to 2.54 Å, 2 Sr at 2.85 Å and 2 O at 2.93 Å, where O had 3 Lu at 2.18 to 2.21 Å, 2 Sr at 2.75 to 2.81 Å and 2 O at 3.00 Å.", "At a charge of −1 the extra electrons spread widely from each of the search's usual starting structures that settled in PBEsol, whose conduction band lies too low. So four distorted starting structures were relaxed again at a k-point where that band lies 0.85 eV higher. None gave a settled structure with those electrons localised in the gap. A DX centre isn't ruled out.", "A shallow level's depth isn't the hybrid's own, since the model takes its mass and permittivity from the study in r²SCAN. HSE06 often makes so wide a gap too narrow, by a few tenths of an eV or, in the widest, by over 2 eV, so levels may lie further from one edge or both than is given, and one just inside the true gap may be missed.", "The remaining notes are on the crystal's structure and ground state.", "Learned potentials relaxed some other structures of this formula and put them higher, and DFT didn't calculate them, so one may still be lower."], "on_the_method": {"known_error": "Twenty donors' levels were 0.13 eV from measured ones on average, but the eight deeper than 0.1 eV were 0.3 off and the worst 1.2."}}, "run_times": {"this_property": ["Our DFT code, r²SCAN single point (28 atoms, 24 k-points): 17 s on 4 vCPUs (AMD EPYC).", "Our DFT code, HSE06 single point (28 atoms, 12 k-points): 86 s on 16 vCPUs (AMD EPYC).", "Our DFT code, r²SCAN single point with band energies (28 atoms, 48 k-points, bands at 4 k-points): 30 s on 4 vCPUs (AMD EPYC).", "Our DFT code, r²SCAN DFPT Γ-point phonons, permittivity and Born charges with their ground state (28 atoms, 24 k-points, further k-points of its own for the field's response): 2.2 min on 16 vCPUs (AMD EPYC).", "pydefect, finite-size charge corrections, 16 runs: 2 to 5 s each on 4 vCPUs, summing to 42 s.", "Its runs, timed or not, include those on the perfect crystal, and the semilocal search for the defect's structures."]}}